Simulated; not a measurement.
{"molecule": "WF5(SH)", "what": "The cross section and rate for the ionisation of pentafluoro(sulfanyl)tungsten by electrons, with its polarisability, in the gas", "formula": "HF5SW", "ligands": {"SH": "sulfanyl"}, "about": "Each species is calculated as one molecule in vacuum, in its lowest form found. Molecules are chosen to fill series, and some have never been made.", "series": ["The ions of WF5X, in the gas"], "method": {"structure": "The lowest form found of the neutral, a singlet, from starts that the learned potential OrbMol-v2 proposed. It was relaxed in ωB97X-D3(BJ), in PySCF.", "cross_section": "The binary-encounter-Bethe (BEB) model of Kim and Rudd (Phys. Rev. A 50, 3954), a formula with no fitted constant, on the binding and kinetic energies of Hartree–Fock orbitals from PySCF 2.15.1. Those are in def2-TZVP. The level with the largest share (96%) of the orbital that ωB97X-D3(BJ)'s ion lacks is moved to ωB97M-V's vertical ionisation energy, as is any that lies above that, and the others keep Hartree–Fock's energies, which are often too deep. The rates depend strongly on those levels, so they're rougher than the peak. It's the total over all the ions that a collision gives, but leaves out excitation followed by autoionisation. Orbitals of like energies are listed together. Atoms beyond Ne have that basis uncontracted, and SBKJC core potentials, after Huo and Kim (Chem. Phys. Lett. 319, 576). Ionisation from those cores is left out.", "on_G₀W₀'s_levels": "The same sum, on ωB97X-D3(BJ)'s orbitals in that basis, with their binding energies from PySCF's G₀W₀ (density-fitted, by analytic continuation), and with no level moved. Each estimates a band of the photoelectron spectrum, without spin–orbit coupling, though beyond about 20 eV a real band often breaks up into satellites. Levels that DFT puts deeper than 40 eV only keep DFT's energies, and are marked so. A level's make-up is Löwdin's, in the free atoms' orbitals.", "dipole_and_polarisability": "ωB97M-V without its VV10 term, in PySCF, with all electrons in x2c-TZVPPall and diffuse functions. The polarisability is the electronic part alone, from the dipole in small static fields."}, "checks_against_measurements": ["On 1 measured peak cross section of a transition metal's compound, BEB on Hartree–Fock's levels is off by 0.30 Å² (2.0%), but that is too few to judge. BEB on G₀W₀'s levels is off by 9.7%.", "The rates, and the cross sections away from the peak, aren't checked.", "On 23 measured first photoelectron bands of transition metals' compounds (mostly closed shells), G₀W₀ is off by a mean of 0.25 eV (2.6%) and at most 0.7 eV, which passes the limit of 5% that was set beforehand. Their deeper levels aren't checked.", "On 16 measured polarisabilities (of hydrides, halides, three metallocenes and OsO4), ωB97M-V is off by a mean of 0.31 Å³ (3.6%), which passes the limit of 6% that was set beforehand, as do its trends. It had no case like this one, so this counts as unchecked."], "vertical_ionisation_energy_eV": {"ωB97M-V": 10.99, "PBE0-D3(BJ)": 10.96, "r²SCAN-D4": 10.87, "B2GP-PLYP-D3(BJ)": 10.97, "CCSD(T)": 11.06}, "Hartree–Fock_orbitals_[binding_eV,kinetic_eV,electrons]": [[11.8, 24.9, 2, "moved to the ionisation energy"], [13.4, 30.4, 2], [16.0, 31.2, 2], [17.9, 89.7, 4], [18.1, 84.4, 2], [18.6, 86.2, 6], [19.4, 82.5, 6], [20.3, 76.1, 2], [20.8, 69.8, 4], [21.3, 69.7, 2], [21.7, 78.1, 2], [22.5, 78.3, 2], [27.6, 13.9, 2], [43.4, 108.1, 6], [44.7, 103.4, 4], [61.5, 50.9, 6], [102.1, 37.3, 2], [716.9, 1013.4, 10]], "BEB_cross_section_Å²": {"12 eV": 0.122, "15 eV": 0.592, "20 eV": 1.74, "30 eV": 5.1, "50 eV": 8.76, "70 eV": 10.2, "100 eV": 10.8, "200 eV": 9.79, "500 eV": 6.4, "1000 eV": 4.06}, "its_peak": {"eV": 107, "Å²": 10.9}, "BEB_rate_coefficient_for_Maxwellian_electrons_m³_per_s": {"kT = 2 eV": {"value": 8.8e-17, "with_the_methods'_highest_and_lowest_ionisation_energies": [8.4e-17, 9.3e-17]}, "kT = 3 eV": {"value": 8.8e-16, "with_the_methods'_highest_and_lowest_ionisation_energies": [8.6e-16, 9.1e-16]}, "kT = 5 eV": {"value": 7.3e-15, "with_the_methods'_highest_and_lowest_ionisation_energies": [7.2e-15, 7.4e-15]}, "kT = 10 eV": {"value": 5e-14, "with_the_methods'_highest_and_lowest_ionisation_energies": [4.9e-14, 5e-14]}}, "on_G₀W₀'s_levels": {"G₀W₀_levels_[binding_eV,kinetic_eV,electrons,make-up]": [[11.1, 28.8, 2, "80% S 3p"], [12.3, 35.1, 2, "73% S 3p"], [14.6, 44.1, 2, "40% S 3p, 31% F 2p"], [14.9, 91.2, 2, "99% F 2p"], [15.2, 92.5, 2, "100% F 2p"], [15.4, 83.0, 2, "93% F 2p"], [15.8, 86.8, 6, "97% F 2p"], [16.6, 83.2, 6, "95% F 2p"], [17.5, 70.7, 4, "74% F 2p"], [18.2, 65.3, 4, "69% F 2p, 26% W 5d"], [18.5, 78.5, 2, "77% F 2p"], [19.2, 79.3, 2, "75% F 2p"], [23.6, 13.8, 2, "71% S 3s"], [36.8, 109.7, 6, "94% F 2s"], [37.8, 104.1, 4, "83% F 2s"], [54.8, 50.4, 6, "96% W 5p", "DFT's"], [90.6, 37.5, 2, "98% W 5s", "DFT's"], [675.0, 1012.9, 10, "100% F 1s", "DFT's"]], "BEB_cross_section_Å²": {"12 eV": 0.0969, "15 eV": 0.654, "20 eV": 2.77, "30 eV": 6.99, "50 eV": 11.2, "70 eV": 12.8, "100 eV": 13.3, "200 eV": 11.8, "500 eV": 7.6, "1000 eV": 4.79}, "its_peak": {"eV": 101, "Å²": 13.3}, "BEB_rate_coefficient_for_Maxwellian_electrons_m³_per_s": {"kT = 2 eV": 1.1e-16, "kT = 3 eV": 1.2e-15, "kT = 5 eV": 1e-14, "kT = 10 eV": 6.7e-14}, "agreement": "Its first level, at 11.11 eV, is 1% above ωB97M-V's vertical ionisation energy. Its peak is 23% above that on Hartree–Fock's levels, and its rate at kT = 3 eV is 34% above theirs."}, "in_ωB97M-V": {"dipole_moment_D": 1.94, "mean_polarisability_Å³": 10.5}, "atoms_in_ωB97X-D3(BJ)_Å": "W 0.000 0.000 0.000; F -0.774 0.432 -1.617; F 1.298 -0.983 -0.839; F 0.899 1.620 -0.206; F -1.454 0.700 0.874; F 0.909 -0.090 1.603; S -1.023 -2.096 0.192; H -2.122 -1.681 0.835", "run_times": ["ωB97X-D3(BJ) relaxations of a neutral species, with its vibrations, and its single points in four functionals and with spin–orbit coupling, and its ions at that structure, its Hartree–Fock orbitals and its dipole in small fields, in PySCF (8 atoms): 984 s on 8 vCPUs (Intel Xeon).", "ωB97X-D3(BJ) single points of a neutral and its cation, with the neutral's Hartree–Fock orbitals and G0W0 levels, in PySCF (8 atoms): 154 s on 8 vCPUs (AMD EPYC)."]}